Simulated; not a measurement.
{"material": "amorphous Al₀.₆Mg₀.₄O₁.₃ on 4H-SiC", "family": "amorphous insulators on GaN and silicon carbide", "design": {"channel": "4H-SiC", "host": "Al", "guest": "Mg", "share": 0.4, "nitrogen": 0}, "what": "one cell of amorphous Al₀.₆Mg₀.₄O₁.₃", "formula": "Al34Mg23O74", "method": "Quenched from the melt with the learned potential PET-MAD, which also gave the vibrations, and relaxed with its cell in r²SCAN (our DFT code). The gap with vibrations is from one snapshot, so its difference from the gap at rest is noisy. A gap is at Γ. It passes over one filled level for every 20 anions, and up to as many empty ones that are spread over fewer than ten atoms. The optical permittivity is from r²SCAN in VASP.", "check_against_measurements": {"summary": "Barriers for holes were compared with 18 photoemission values from three groups, mostly of simple oxides on GaN. A change of insulator within one group's values was 0.63 eV off, against 1.03 eV for predicting no change, but among the metal oxides alone it was hardly better than predicting no change. Barriers for electrons failed the same check (1.6 eV off, no better than no change), and oxynitrides, the interface's own dipole and the other properties are unchecked.", "properties": {"barrier for holes": {"bar": "missed, with an error in a change of 0.63 eV, where 0.5 was allowed and predicting no change gives 1.03", "least_change_taken_as_resolved": "0.65 eV"}}, "failed": {"barrier for electrons": "an error in a change of 1.63 eV, against a bar of 0.50 and 1.60 for predicting no change"}}, "known_limit": "Against 12 measured cases on GaN and SiC, ten of this method's conduction edges were within about 0.8 eV, as often high as low. MgO's was about 3 eV too low, and that of an oxide of Al and Ti 1.5 eV too high. So a change in the barrier for electrons between insulators was no better than predicting none.", "caveats": ["By our own rule, a cell is partly crystallised if its cations' strongest Bragg peak is over half a perfect crystal's. Glassy ones have 0.15 to 0.4 of it, and some lie between.", "The hybrid's gaps of these glasses can miss those of real films by about 2 eV either way. Silica's is 9.9 eV against a measured 8.9 (Afanas'ev and Stesmans, 2000), and MgO's barriers on GaN are 2.3 eV for holes and 0.1 for electrons, against a measured 1.2 and 2.8 (Supardan and colleagues, 2019)."], "quench_ps": 13.8, "partly_crystallised": false, "density_g_cm3": 2.929, "optical_permittivity_zz": 2.711, "gap_ev": {"r2scan": 4.149, "hse06": 5.184, "dielectric_dependent_pbe0": 7.086, "dielectric_dependent_pbe0_with_vibrations": 6.652}, "cations": {"Al": {"anions_around": 4.382, "median_bond_angstrom": 1.789}, "Mg": {"anions_around": 4.522, "median_bond_angstrom": 2.024}}, "largest_force_left_ev_angstrom": 0.029, "structure_from_learned_potential": {"lattice_angstrom": [[11.455, 0.0, 0.0], [0.0, 11.455, 0.0], [0.0, 0.0, 11.455]], "sites_fractional": [["O", 0.0545, 0.611, 0.7807], ["Al", 0.5605, 0.9558, 0.2403], ["Al", 0.4468, 0.5834, 0.8496], ["Mg", 0.7124, 0.8988, 0.0299], ["O", 0.6917, 0.6199, 0.3168], ["O", 0.2805, 0.0381, 0.0283], ["O", 0.3579, 0.1492, 0.6651], ["O", 0.2018, 0.8318, 0.2693], ["Al", 0.756, 0.095, 0.5967], ["O", 0.1313, 0.4085, 0.875], ["Al", 0.7781, 0.1074, 0.1449], ["O", 0.5394, 0.7763, 0.7287], ["O", 0.3371, 0.49, 0.4618], ["Mg", 0.7849, 0.7338, 0.2283], ["O", 0.043, 0.152, 0.4753], ["O", 0.9124, 0.4677, 0.6937], ["O", 0.1591, 0.6917, 0.0837], ["Mg", 0.9063, 0.6986, 0.81], ["Al", 0.6732, 0.4685, 0.2781], ["O", 0.2967, 0.6339, 0.8831], ["O", 0.2191, 0.6861, 0.624], ["O", 0.9915, 0.3886, 0.4799], ["Mg", 0.6689, 0.1536, 0.9036], ["O", 0.7973, 0.5783, 0.9094], ["O", 0.1323, 0.0342, 0.645], ["Al", 0.1889, 0.6811, 0.7709], ["O", 0.707, 0.3682, 0.7558], ["O", 0.5669, 0.1069, 0.2748], ["Al", 0.0174, 0.9981, 0.5299], ["Al", 0.6482, 0.7336, 0.4095], ["Al", 0.0843, 0.7852, 0.1846], ["Mg", 0.0862, 0.9423, 0.7786], ["O", 0.5395, 0.2243, 0.7791], ["Mg", 0.5287, 0.2062, 0.1304], ["Mg", 0.446, 0.5274, 0.1377], ["O", 0.5518, 0.93, 0.086], ["Al", 0.6204, 0.1915, 0.4003], ["Al", 0.9665, 0.5587, 0.2965], ["O", 0.4553, 0.3761, 0.6427], ["Al", 0.2502, 0.7532, 0.9712], ["O", 0.7498, 0.4552, 0.527], ["O", 0.2152, 0.3115, 0.3658], ["Al", 0.6834, 0.597, 0.0143], ["Al", 0.4825, 0.2286, 0.6064], ["Mg", 0.3979, 0.1114, 0.3315], ["O", 0.5111, 0.4703, 0.2888], ["O", 0.3229, 0.8923, 0.6006], ["Mg", 0.2313, 0.9799, 0.1795], ["O", 0.2872, 0.2152, 0.8672], ["Al", 0.1619, 0.5443, 0.1436], ["O", 0.9573, 0.7133, 0.2432], ["O", 0.6796, 0.4775, 0.1139], ["O", 0.6942, 0.2163, 0.0734], ["Al", 0.991, 0.2625, 0.5693], ["O", 0.8561, 0.4535, 0.2636], ["Al", 0.8927, 0.5032, 0.5404], ["Mg", 0.1637, 0.4565, 0.439], ["Al", 0.3437, 0.4844, 0.6142], ["Al", 0.7343, 0.331, 0.609], ["Al", 0.1693, 0.1696, 0.3904], ["O", 0.7233, 0.075, 0.4419], ["Mg", 0.942, 0.1978, 0.8362], ["O", 0.7985, 0.1197, 0.7875], ["O", 0.4368, 0.4277, 0.8795], ["O", 0.6887, 0.9182, 0.8665], ["O", 0.0475, 0.9222, 0.1254], ["O", 0.122, 0.5453, 0.2944], ["O", 0.7042, 0.7358, 0.0812], ["O", 0.1481, 0.2616, 0.0458], ["Al", 0.8047, 0.9634, 0.7652], ["Mg", 0.806, 0.3592, 0.0897], ["O", 0.8865, 0.9959, 0.6178], ["O", 0.5626, 0.8321, 0.3302], ["Mg", 1.0, 0.0505, 0.2397], ["O", 0.6362, 0.2162, 0.5749], ["Al", 0.5726, 0.9177, 0.7666], ["O", 0.3409, 0.744, 0.4358], ["O", 0.1689, 0.8142, 0.8536], ["O", 0.8441, 0.2303, 0.5712], ["O", 0.5677, 0.6739, 0.5244], ["O", 0.5241, 0.6163, 0.9903], ["O", 0.8281, 0.0255, 0.0276], ["O", 0.6877, 0.3144, 0.3349], ["O", 0.2861, 0.4596, 0.1091], ["O", 0.6672, 0.9816, 0.6617], ["Al", 0.4232, 0.1427, 0.8357], ["O", 0.0657, 0.0763, 0.8941], ["Mg", 0.4159, 0.7461, 0.6085], ["O", 0.4908, 0.1298, 0.9809], ["Al", 0.2783, 0.0342, 0.5944], ["Al", 0.4251, 0.9784, 0.9953], ["O", 0.9241, 0.8754, 0.8274], ["O", 0.3685, 0.8318, 0.0164], ["O", 0.0804, 0.8533, 0.5108], ["Al", 0.1892, 0.1391, 0.9631], ["O", 0.1546, 0.1177, 0.2482], ["O", 0.2745, 0.0791, 0.4493], ["O", 0.0439, 0.2752, 0.7105], ["O", 0.4471, 0.9855, 0.8305], ["O", 0.911, 0.3101, 0.9618], ["Mg", 0.2152, 0.2635, 0.7195], ["Al", 0.3542, 0.8061, 0.295], ["Al", 0.2214, 0.7984, 0.5239], ["O", 0.7357, 0.9668, 0.2238], ["Mg", 0.9524, 0.7791, 0.425], ["O", 0.4135, 0.6838, 0.2177], ["Al", 0.0452, 0.3691, 0.9967], ["Al", 0.5451, 0.3859, 0.7751], ["Al", 0.6235, 0.6615, 0.6707], ["O", 0.8822, 0.1756, 0.2327], ["O", 0.407, 0.5947, 0.6954], ["O", 0.4695, 0.2211, 0.4488], ["Mg", 0.4381, 0.6021, 0.3814], ["Al", 0.0656, 0.4565, 0.744], ["O", 0.9451, 0.9659, 0.3799], ["O", 0.5995, 0.5449, 0.7755], ["Al", 0.7694, 0.5132, 0.7717], ["O", 0.3893, 0.2459, 0.2176], ["Mg", 0.2288, 0.2833, 0.1916], ["Mg", 0.2866, 0.3835, 0.948], ["Mg", 0.5063, 0.7588, 0.0887], ["O", 0.9458, 0.6097, 0.447], ["Al", 0.7918, 0.9618, 0.3695], ["Mg", 0.8613, 0.304, 0.3499], ["O", 0.7772, 0.6541, 0.6899], ["O", 0.3931, 0.9542, 0.2549], ["Mg", 0.3985, 0.3556, 0.3586], ["Mg", 0.9706, 0.9594, 0.9801], ["O", 0.0331, 0.4795, 0.097], ["O", 0.2001, 0.4288, 0.649], ["O", 0.7816, 0.8116, 0.4055]]}, "structure_after_r2scan": {"lattice_angstrom": [[11.254, -0.003, 0.177], [-0.003, 11.561, 0.11], [0.177, 0.11, 11.596]], "sites_fractional": [["O", 0.0576, 0.6199, 0.7917], ["Al", 0.5636, 0.9563, 0.2395], ["Al", 0.4474, 0.5845, 0.8483], ["Mg", 0.7153, 0.8948, 0.0167], ["O", 0.6914, 0.6237, 0.316], ["O", 0.2842, 0.04, 0.0339], ["O", 0.3583, 0.1453, 0.6651], ["O", 0.2065, 0.8313, 0.2701], ["Al", 0.75, 0.0921, 0.5937], ["O", 0.1367, 0.402, 0.8633], ["Al", 0.7768, 0.1029, 0.1423], ["O", 0.5316, 0.7708, 0.7295], ["O", 0.3344, 0.4868, 0.4598], ["Mg", 0.7813, 0.7464, 0.2266], ["O", 0.0374, 0.1484, 0.4739], ["O", 0.9199, 0.4714, 0.6962], ["O", 0.1583, 0.6912, 0.0896], ["Mg", 0.9005, 0.7032, 0.8096], ["Al", 0.6785, 0.4722, 0.2757], ["O", 0.301, 0.6427, 0.89], ["O", 0.2231, 0.7155, 0.6403], ["O", 0.9874, 0.3822, 0.4809], ["Mg", 0.6668, 0.1757, 0.897], ["O", 0.7957, 0.577, 0.9029], ["O", 0.1312, 0.0204, 0.6384], ["Al", 0.1935, 0.6925, 0.7835], ["O", 0.7063, 0.3658, 0.7645], ["O", 0.5726, 0.1085, 0.2723], ["Al", 0.0156, 0.9941, 0.5286], ["Al", 0.6431, 0.733, 0.4091], ["Al", 0.0877, 0.7857, 0.191], ["Mg", 0.0921, 0.9433, 0.7811], ["O", 0.537, 0.2284, 0.7772], ["Mg", 0.5286, 0.2025, 0.1251], ["Mg", 0.4451, 0.5287, 0.1361], ["O", 0.5583, 0.9328, 0.0861], ["Al", 0.6219, 0.1945, 0.397], ["Al", 0.9604, 0.5661, 0.3058], ["O", 0.4471, 0.3743, 0.6436], ["Al", 0.2537, 0.7575, 0.9801], ["O", 0.7472, 0.4553, 0.5467], ["O", 0.2103, 0.3128, 0.3599], ["Al", 0.6874, 0.5969, 0.0139], ["Al", 0.4773, 0.2304, 0.6021], ["Mg", 0.3998, 0.1136, 0.3298], ["O", 0.512, 0.4715, 0.2847], ["O", 0.3375, 0.9012, 0.5801], ["Mg", 0.2329, 0.9804, 0.1842], ["O", 0.2903, 0.2128, 0.8669], ["Al", 0.1557, 0.5412, 0.1392], ["O", 0.9548, 0.7177, 0.2513], ["O", 0.6873, 0.478, 0.1134], ["O", 0.6964, 0.2142, 0.0692], ["Al", 0.9909, 0.2556, 0.5719], ["O", 0.8561, 0.4603, 0.2714], ["Al", 0.8945, 0.4976, 0.5447], ["Mg", 0.1589, 0.4542, 0.4343], ["Al", 0.3403, 0.4843, 0.6105], ["Al", 0.7313, 0.3251, 0.6184], ["Al", 0.1649, 0.1713, 0.3872], ["O", 0.7208, 0.0769, 0.442], ["Mg", 0.9446, 0.1894, 0.836], ["O", 0.7975, 0.1109, 0.8007], ["O", 0.4365, 0.4298, 0.8822], ["O", 0.6923, 0.8894, 0.8564], ["O", 0.0521, 0.9213, 0.1293], ["O", 0.1147, 0.5406, 0.2888], ["O", 0.7066, 0.7346, 0.0795], ["O", 0.1524, 0.2624, 0.0421], ["Al", 0.8055, 0.9615, 0.7654], ["Mg", 0.8054, 0.3537, 0.0817], ["O", 0.8795, 0.9919, 0.6162], ["O", 0.5556, 0.8283, 0.3268], ["Mg", 0.9978, 0.0492, 0.2381], ["O", 0.6325, 0.2172, 0.5739], ["Al", 0.5698, 0.9098, 0.7675], ["O", 0.3366, 0.7377, 0.4345], ["O", 0.1703, 0.8208, 0.8683], ["O", 0.8414, 0.2245, 0.5851], ["O", 0.5652, 0.6747, 0.5272], ["O", 0.5279, 0.6156, 0.9879], ["O", 0.8317, 0.0156, 0.0329], ["O", 0.6912, 0.3188, 0.3367], ["O", 0.285, 0.4583, 0.1085], ["O", 0.6582, 0.9878, 0.6665], ["Al", 0.4249, 0.1382, 0.8322], ["O", 0.0715, 0.0735, 0.8972], ["Mg", 0.4098, 0.7436, 0.6109], ["O", 0.4955, 0.1297, 0.9762], ["Al", 0.28, 0.0375, 0.589], ["Al", 0.4298, 0.9799, 0.9981], ["O", 0.9287, 0.8775, 0.8275], ["O", 0.3737, 0.8344, 0.0218], ["O", 0.0787, 0.8515, 0.5034], ["Al", 0.1922, 0.1367, 0.9653], ["O", 0.1534, 0.1191, 0.2479], ["O", 0.2733, 0.0877, 0.4471], ["O", 0.0469, 0.2538, 0.707], ["O", 0.4478, 0.983, 0.8352], ["O", 0.9129, 0.3046, 0.9558], ["Mg", 0.2121, 0.2774, 0.7306], ["Al", 0.3617, 0.8065, 0.2968], ["Al", 0.2241, 0.8081, 0.5224], ["O", 0.7368, 0.9622, 0.2305], ["Mg", 0.9472, 0.7781, 0.43], ["O", 0.4148, 0.6831, 0.2161], ["Al", 0.0467, 0.3652, 0.9879], ["Al", 0.5392, 0.3867, 0.7729], ["Al", 0.6251, 0.664, 0.6676], ["O", 0.88, 0.1754, 0.2262], ["O", 0.3948, 0.589, 0.6978], ["O", 0.4688, 0.2241, 0.4456], ["Mg", 0.4334, 0.5995, 0.3749], ["Al", 0.0696, 0.4751, 0.746], ["O", 0.9435, 0.9664, 0.3803], ["O", 0.5966, 0.5439, 0.766], ["Al", 0.7682, 0.514, 0.7672], ["O", 0.391, 0.2472, 0.2149], ["Mg", 0.2279, 0.2843, 0.1888], ["Mg", 0.2884, 0.3771, 0.9525], ["Mg", 0.512, 0.758, 0.0875], ["O", 0.9472, 0.6085, 0.4545], ["Al", 0.7892, 0.9617, 0.3738], ["Mg", 0.867, 0.3047, 0.342], ["O", 0.7796, 0.6573, 0.6884], ["O", 0.3956, 0.9579, 0.2561], ["Mg", 0.3977, 0.3552, 0.3532], ["Mg", 0.9782, 0.9525, 0.9821], ["O", 0.0333, 0.475, 0.0832], ["O", 0.19, 0.4376, 0.6424], ["O", 0.7748, 0.8138, 0.4131]]}, "run_times": ["r²SCAN and HSE06 on the channel's crystal in our DFT code (8 atoms): 8 s on 16 vCPUs (Intel Xeon).", "melt, quench and vibrations of the glass with PET-MAD, 6 runs (131 atoms): 1,795 to 3,274 s each on 4 vCPUs (AMD EPYC, Intel Xeon).", "r²SCAN relaxation of the glass in our DFT code, 6 runs (131 atoms): 74 to 202 s each on 16 vCPUs (AMD EPYC, Intel Xeon).", "levels of the glass in our DFT code, once with HSE06 and twice with dielectric-dependent PBE0, 6 runs (131 atoms): 227 to 406 s each on 16 vCPUs (AMD EPYC).", "melt and quench of the insulator on the channel with PET-MAD, 10 runs (295 atoms): 1,283 to 3,358 s each on 16 vCPUs (AMD EPYC).", "r²SCAN relaxation of the stack in our DFT code, 10 runs (391 atoms): 166 to 356 s each on 16 vCPUs (Intel Xeon)."]}